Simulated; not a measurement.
{"formula": "C7H5ClO2Ru", "space_group": "P2_1/c", "property": "band gap", "method": {"name": "HSE06, without phonons or spin–orbit coupling, but for the values that name the coupling", "program": "dft", "known_error": "In our tests on crystals of molecules or rare-gas atoms, HSE06's gap was 2 to 4.6 eV narrower than our G₀W₀'s and 3.8 narrower than one measured band gap, though 0.3 above one edge of absorption."}, "notes": ["If this gap lies between the filled and the empty d levels of Ru, excitations within that shell can absorb light far below it.", "Coordinates of k are in the reciprocal axes of the conventional cell."], "structure": {"cell": {"a": 6.449, "b": 10.377, "c": 11.846, "beta": 97.42}, "sites": [["Ru", "4e", 0.058, 0.2403, 0.4167], ["H", "4e", 0.1174, 0.6817, 0.3798], ["H", "4e", 0.2064, 0.574, 0.9504], ["H", "4e", 0.1867, 0.5258, 0.5637], ["H", "4e", 0.312, 0.6716, 0.7463], ["H", "4e", 0.3153, 0.5808, 0.1777], ["C", "4e", 0.1694, 0.7118, 0.4662], ["C", "4e", 0.2158, 0.6585, 0.0043], ["C", "4e", 0.2048, 0.6293, 0.563], ["C", "4e", 0.2258, 0.1285, 0.8702], ["C", "4e", 0.2698, 0.7069, 0.6609], ["C", "4e", 0.2772, 0.663, 0.1233], ["C", "4e", 0.2648, 0.1902, 0.5333], ["O", "4e", 0.3244, 0.0428, 0.8466], ["O", "4e", 0.3804, 0.1594, 0.6105], ["Cl", "4e", 0.1745, 0.089, 0.2831]], "relaxed_in": "r²SCAN+rVV10", "starting_structure": "a measured one from the Crystallography Open Database"}, "values": {"band_gap_eV": 4.06, "gap_type": "indirect, but nearly direct", "valence_top_at": "Γ", "conduction_bottom_at": "zone-boundary point k = (0.5, 0, 0)", "least_direct_gap_eV": 4.08, "least_direct_gap_at": "zone-boundary point k = (0.5, 0, 0)", "band_gap_with_spin_orbit_eV": 4.06}, "ground_state": {"method": "r²SCAN+rVV10", "program": "dft", "energy_above_hull_meV_per_atom": 228, "band_gap_eV": 2.99, "magnetic_order": "none"}, "notes_on_the_results": {"notes": ["Spin–orbit coupling doesn't change the gap in r²SCAN on this structure, and so is taken not to change HSE06's.", "The remaining notes are on the crystal's structure and ground state.", "Its volume ends 8% smaller than in the measured structure from which it began. The calculation leaves out thermal and zero-point expansion."]}, "run_times": {"this_property": ["HSE06 single point with band energies (64 atoms, 18 k-points, bands at 7 k-points): 57 s on 32 vCPUs (Intel Xeon).", "r²SCAN single point, 2 runs (64 atoms): 12 s (16 k-points) and 36 s (54 k-points) on 16 vCPUs (Intel Xeon).", "r²SCAN single point with band energies, 2 runs (64 atoms, 16 k-points): 12 s (bands at 20 k-points) and 20 s (bands at 61 k-points) on 16 vCPUs (AMD EPYC).", "r²SCAN+SOC single point with band energies (64 atoms, 16 k-points, with a search for the band edges over many further k-points): 23 s on 16 vCPUs (AMD EPYC).", "Together these used 58 vCPU-minutes.", "Of these, the runs added for a study of the band edges with spin–orbit coupling (methods run: r²SCAN, r²SCAN+SOC) used 27 vCPU-minutes.", "A calculation may also rest on runs that weren't added for it."]}}